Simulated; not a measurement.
{"formula": "Ca6As3O2", "space_group": "I4/mmm", "property": "optical response and colour of a metal", "method": {"name": "r²SCAN", "program": "dft", "known_error": "In our tests on 21 metals, its reflectance near 633 nm missed the measured one by 4 percentage points in the median, but by 19 to 28 in copper, TiN and AuAl₂, and in an earlier test by 38 in VN."}, "notes": ["The spectrum is that of independent particles, without local fields or spin–orbit coupling. The free electrons' damping isn't calculated, but taken as 0.1 eV. The transitions between bands are smeared by 0.1 eV, and their lifetimes, which would smooth peaks and dips, are left out.", "A reflectance is a flat surface's at normal incidence, and the colour is that of its mirror reflection in daylight. They and ε are means over polarisations. The film is free-standing and has that mean ε, and the sunlight is AM1.5G. The sphere is far smaller than the wavelength, and a value for a range is a mean over photon energy.", "The lowest plasmon is taken as the first energy at which ε₁ rises through zero with an ε₂ under 2, or under 5 if that zero is sharp. The strongest peak of energy loss can lie far higher."], "structure": {"cell": {"a": 4.585, "c": 23.429}, "sites": [["Ca", "4e", 0, 0, 0.3037], ["Ca", "8g", 0, 0.5, 0.083], ["As", "2a", 0, 0, 0], ["As", "4e", 0, 0, 0.1755], ["O", "4e", 0, 0, 0.3996]], "relaxed_in": "r²SCAN", "starting_structure": "a calculated one from the Alexandria database"}, "values": {"unscreened_plasma_energy_of_free_electrons_eV": 1.93, "least_unscreened_plasma_energy_over_polarisations_eV": 1.57, "polarisation_of_plasmon_and_onset": "across c", "lowest_plasmon_eV": 1.17, "interband_onset_eV": null, "width_of_clear_window_above_plasmon_eV": 1.31, "reflectance_percent": {"450 nm": 20, "550 nm": 16, "633 nm": 12, "650 nm": 11}, "permittivity_at_633_nm": {"ε1": 4.2, "ε2": 0.18}, "interband_ε2": {"0.5 eV": 19, "0.75 eV": 7.6, "1 eV": 4.2, "1.25 eV": 1.9, "1.5 eV": 0.55, "2 eV": 0.12, "3 eV": 1.7, "5 eV": 6.1}, "colour_CIELAB": {"L*": 47, "a*": -5, "b*": -9, "C*": 10}, "sunlight_absorbed_by_an_opaque_piece_percent": 76, "daylight_through_a_10_nm_film_percent": 91, "width_of_hyperbolic_range_eV": 0.0, "absorption_of_a_small_sphere_in_water_um2_per_um3": {"400 to 700 nm": 2.3, "700 to 1350 nm": 13}, "mean_interband_ε2_from_800_to_2500_nm": 5.4}, "ground_state": {"method": "r²SCAN", "program": "dft", "energy_above_hull_meV_per_atom": 81, "magnetic_order": "none"}, "notes_on_the_results": {"notes": ["The free electrons' plasma energy is 1.93 eV (2.1 across c and 1.6 along c). The plasmon is given for light polarised across c, where the crystal conducts best. With the transitions between bands, the lowest plasmon lies at 1.17 eV, where that polarisation's ε₁ rises through zero and ε₂, with the free electrons' part, is 1.1. By axis, the lowest plasmons are: 1.17 eV across c and 1.54 eV (a zero at 0.27 eV is too damped) along c.", "Up to 8 eV, the mean ε₂ of the transitions between bands has local peaks of 7.9 at 4.5 eV and 8.8 at 5.4 eV. For light polarised across c, the ε₂ of the transitions between bands is already over 1 at 0.3 eV, the lowest energy that is looked at, so no onset is given. But it falls under 1 higher up. Counting only energies below 5 eV, it stays there longest from 1.14 eV, and that stretch ends at 2.48 eV. It stays under 1 from the plasmon up to 2.48 eV, which is a clear window of 1.31 eV.", "At 633 nm, depending on the polarisation, it reflects 13% across c and 8% along c, a contrast of 5 points.", "Between 0.5 and 5 eV, a small sphere of it in water absorbs with its most prominent peak at 0.97 eV, where its cross-section for each volume is 28 μm² per μm³ and ε is −2.7 + 2.5i for the polarisation that absorbs most. By 5 eV that cross-section has risen further, to 34. The sphere's plasmon needs ε₁ near −3.5 and a small ε₂.", "From 5.73 eV to 6.53 eV, ε₁ is negative for one polarisation and positive for another, and that is the widest of several such stretches. But to count as hyperbolic it has to be larger in size than ε₂ in both, and no such range is 0.05 eV wide. Within that stretch it comes nearest at 5.95 eV, where ε is −0.81 + 7.2i across c and 0.77 + 6.8i along c."]}, "run_times": {"this_property": ["r²SCAN single point with independent-particle optics (11 atoms, 256 k-points, 128-point k-mesh for the optics, 159 bands, k·p interpolation between the k-points): 1.9 min on 4 vCPUs (AMD EPYC)."]}}